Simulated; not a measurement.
{"formula": "Fe10O11", "space_group": "P-1", "property": "Bader charges", "method": {"name": "r²SCAN+U (U = 2.5 eV on Fe), with Bader's analysis of the density", "program": "our DFT code", "known_error": "In our tests on over 100 crystals, our DFT code's and VASP's mean charges of an element differed by 0.01 e in the median, and by about 0.3 e at most, in perchlorates, where our DFT code's match a calculation with all the electrons."}, "notes": ["Sites are numbered by element in the order of the structure's list, and are given only where an element's atoms differ by 0.05 e or more.", "A Bader charge is not an oxidation state: in a salt it's usually smaller, and in an alloy it also counts how the atoms share the space.", "Our own script averages the atoms' charges, and gives any maximum of the density on a bond between two like atoms of a non-metal or metalloid to those atoms.", "The remaining notes are on the crystal's structure and ground state.", "In our tests on oxides, the gap in r²SCAN with a U missed measured ones by 0.5 eV on average, and was about as often too wide as too narrow.", "r²SCAN+U can choose the wrong magnetic order, or give one to a crystal that really has none."], "caution": "The crystal's structure or ground state is in some doubt; see the notes after the results.", "values": {"mean_charges_e": {"Fe": 1.52, "O": -1.38}, "charges_of_unlike_sites_e": {"Fe1": 1.85, "Fe2": 1.45, "Fe3": 1.43, "Fe4": 1.45, "Fe5": 1.43, "O1": -1.4, "O2": -1.35, "O3": -1.38, "O4": -1.41, "O5": -1.38, "O6": -1.37}, "mean_basin_volumes_Å3": {"Fe": 8.8, "O": 11.7}}, "structure": {"cell": {"a": 5.339, "b": 6.699, "c": 6.773, "alpha": 107.16, "beta": 99.28, "gamma": 104.33}, "sites": [["Fe", "2i", 0.0603, 0.6857, 0.9179], ["Fe", "2i", 0.1551, 0.0552, 0.7387], ["Fe", "2i", 0.2255, 0.402, 0.5641], ["Fe", "2i", 0.324, 0.7678, 0.3607], ["Fe", "2i", 0.4115, 0.1606, 0.1838], ["O", "1a", 0, 0, 0], ["O", "2i", 0.0809, 0.3748, 0.8282], ["O", "2i", 0.1752, 0.7235, 0.6535], ["O", "2i", 0.2567, 0.072, 0.4485], ["O", "2i", 0.3288, 0.447, 0.2904], ["O", "2i", 0.4409, 0.8397, 0.0965]], "relaxed_in": "r²SCAN+U (U = 2.5 eV on Fe)", "starting_structure": "a calculated one from the Materials Project"}, "ground_state": {"method": "r²SCAN+U", "program": "our DFT code", "energy_above_hull_meV_per_atom": 51, "magnetic_order": "antiferromagnetic"}, "notes_on_the_results": {"notes": ["The remaining notes are on the crystal's structure and ground state.", "Another structure of this formula, one from the Materials Project in space group P-1 too but with its atoms arranged differently, lies 9 meV per atom below the crystal.", "The lowest calculated mixture of competing phases rests on the fitted energy of Fe, with which that metal's compounds are usually off by 0.1 eV for each of its atoms, and seldom by over 0.3. Alloys and other metal-rich compounds of Fe are left out in r²SCAN+U, and one of them might lower the mixture."]}, "run_times": {"this_property": ["Our DFT code, r²SCAN+U single point with Bader charges (42 atoms, 96 k-points, spin-polarised): 2.2 min on 16 vCPUs (AMD EPYC)."]}}